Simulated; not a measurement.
{"formula": "C13H18BrNO2", "space_group": "P-1", "property": "effective masses", "method": {"name": "r²SCAN+rVV10 without spin–orbit coupling or phonons, as the bare bands' conductivity masses, averaged over each edge's carriers at 300 K", "program": "The DFT code and BoltzTraP2 26.3.1"}, "notes": ["A carrier's mass is the harmonic mean over directions.", "The distance to the next band is the least at one k-point, among the states within 0.1 eV of the edge.", "A density-of-states mass gives the effective density of states at 300 K, and can lie under the conductivity mass where a band isn't parabolic.", "Values are capped at 50 mₑ. A heavier mass is only rough, and the interpolation's noise can make it far too light.", "Coordinates of k are in the reciprocal axes of the conventional cell.", "The remaining notes are on the crystal's structure and ground state.", "In a crystal of molecules, the gap in r²SCAN+rVV10 was typically 35 to 45% narrower than by G₀W₀ in our tests."], "structure": {"cell": {"a": 5.469, "b": 7.281, "c": 16.75, "alpha": 92.09, "beta": 98.33, "gamma": 107.33}, "sites": [["C", "2i", 0.0042, 0.3252, 0.2169], ["C", "2i", 0.0178, 0.1662, 0.8225], ["C", "2i", 0.0445, 0.7288, 0.7059], ["C", "2i", 0.1561, 0.322, 0.3594], ["C", "2i", 0.1634, 0.8327, 0.3253], ["C", "2i", 0.2078, 0.6825, 0.9266], ["C", "2i", 0.2146, 0.7234, 0.8494], ["C", "2i", 0.2189, 0.9019, 0.2432], ["C", "2i", 0.2583, 0.4293, 0.2076], ["C", "2i", 0.4043, 0.9009, 0.3899], ["C", "2i", 0.4079, 0.4237, 0.3509], ["C", "2i", 0.447, 0.7329, 0.9888], ["C", "2i", 0.4551, 0.4768, 0.2741], ["H", "2i", 0.0088, 0.8845, 0.3435], ["H", "2i", 0.0256, 0.6122, 0.9471], ["H", "2i", 0.1111, 0.1596, 0.9494], ["H", "2i", 0.1037, 0.3228, 0.8261], ["H", "2i", 0.0902, 0.6747, 0.32], ["H", "2i", 0.1455, 0.0261, 0.0941], ["H", "2i", 0.1682, 0.102, 0.8118], ["H", "2i", 0.1834, 0.8098, 0.0829], ["H", "2i", 0.2397, 0.8081, 0.6976], ["H", "2i", 0.2919, 0.0601, 0.248], ["H", "2i", 0.3021, 0.4741, 0.1489], ["H", "2i", 0.3728, 0.8488, 0.2254], ["H", "2i", 0.3701, 0.8412, 0.4475], ["H", "2i", 0.4033, 0.7961, 0.8335], ["H", "2i", 0.3494, 0.4423, 0.7332], ["H", "2i", 0.4703, 0.0581, 0.4009], ["H", "2i", 0.4376, 0.5373, 0.5974], ["H", "2i", 0.4364, 0.143, 0.6289], ["O", "2i", 0.3335, 0.216, 0.0341], ["O", "2i", 0.4172, 0.7215, 0.0621], ["N", "2i", 0.0521, 0.8817, 0.0971], ["Br", "2i", 0.0829, 0.2514, 0.4635]], "relaxed_in": "r²SCAN+rVV10", "starting_structure": "a measured one from the Crystallography Open Database"}, "values": {"electron_mass_mₑ": 4.8, "electron_masses_by_direction_mₑ": {"along a": 1.7, "along [01−1]": "over 50", "at 23° from the normal to the ac plane": "over 50"}, "electron_density_of_states_mass_mₑ": 5.5, "effective_density_of_conduction_states_at_300_K_per_cm3": 3.3e+20, "conduction_bottom_at": "zone-boundary point k = (0, 0.5, 0)", "distance_to_the_next_conduction_band_eV": 0.06, "hole_mass_mₑ": 14, "hole_masses_by_direction_mₑ": {"at 10° from [1−11]": 8.3, "at 27° from a": 19, "at 15° from the normal to the ac plane": 30}, "hole_density_of_states_mass_mₑ": 9.6, "effective_density_of_valence_states_at_300_K_per_cm3": 7.5e+20, "valence_top_at": "zone-boundary point k = (0.5, 0, 0)", "distance_to_the_next_valence_band_eV": 0.01}, "ground_state": {"method": "r²SCAN+rVV10", "program": "dft", "energy_above_hull_meV_per_atom": 159, "magnetic_order": "none"}, "notes_on_the_results": {"notes": ["Electrons, whose edge lies at the zone-boundary point k = (0, 0.5, 0): 1.70 mₑ along a, 53 along [01−1] and 94 at 23° from the normal to the ac plane, with a harmonic mean of 4.84. Their density-of-states mass, with all bands and valleys, is 5.53 mₑ. At the edge's own wavevector, the next band lies 0.10 eV higher. Among the states within 0.1 eV of the edge, that vertical distance falls to about 0.06 eV."], "on_the_method": {"known_error": "We have no test on crystals of molecules or on bands as narrow as its electrons' and holes', whose masses depend strongly on the functional, and whose real carriers often hop as small polarons."}}, "run_times": {"this_property": ["r²SCAN+rVV10 single point with band energies, 4 runs (70 atoms, 18 k-points): from 30 s (bands at 50 k-points) to 1.7 min (bands at 320 k-points) on 16 vCPUs (Intel Xeon), summing to 4.4 min.", "BoltzTraP2, band interpolation and Boltzmann transport (70 atoms, 7 bands, 295 irreducible k-points): 2 s on 4 vCPUs (AMD EPYC).", "Together these used 70 vCPU-minutes."]}}